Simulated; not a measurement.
{"formula": "BaNiGe", "space_group": "C2/m", "property": "electric field gradients and quadrupole couplings", "method": {"name": "r²SCAN", "program": "our DFT code", "known_error": "In our tests on 74 crystals, 83 quadrupole couplings of various elements lay typically 10% from the measured ones, and within 25% four times in five, though small ones can be far off."}, "notes": ["The gradients are for atoms at rest. Vzz is the tensor's principal value of largest size. A coupling is the size of eQVzz/h, for the isotope's tabulated quadrupole moment Q (Stone, IAEA, INDC(NDS)-0833, 2021).", "The gradient at Ni is less sure than the known error says. In our repeats of gradients over 0.3 × 10²¹ V/m² that passed our other checks, our DFT code's and VASP's sizes differed by over a quarter at 17 of 48 sites of Ni and 12 of 44 of Ir, against 4% of all others."], "caution": "Some of these results are doubtful; see the notes after them.", "values": {"sites": {"Ba": {"Vzz_1e21_V_per_m2": 6.32, "asymmetry": 0.85, "Vzz_axis": "along b", "isotope": "137Ba", "quadrupole_coupling_size_MHz": 36.1, "highest_NQR_line_MHz": 20.1}, "Ni": {"Vzz_1e21_V_per_m2": -3.55, "asymmetry": 0.26, "isotope": "61Ni", "quadrupole_coupling_size_MHz": 13.9, "highest_NQR_line_MHz": 7.02}, "Ge": {"Vzz_1e21_V_per_m2": 10.8, "asymmetry": 0.82, "isotope": "73Ge", "quadrupole_coupling_size_MHz": 51.0, "highest_NQR_line_MHz": 8.01}}}, "structure": {"cell": {"a": 12.429, "b": 4.174, "c": 6.009, "beta": 103.55}, "sites": [["Ba", "4i", 0.1014, 0, 0.3056], ["Ni", "4i", 0.2097, 0, 0.8881], ["Ge", "4i", 0.3696, 0, 0.1834]], "relaxed_in": "r²SCAN", "starting_structure": "a calculated one from the Alexandria database"}, "ground_state": {"method": "r²SCAN", "program": "our DFT code", "energy_above_hull_meV_per_atom": 0, "magnetic_order": "none"}, "notes_on_the_results": {"notes": ["At Ni and Ge, a coarser mesh of k-points may change the gradient by up to a quarter, or by 0.04 × 10²¹ V/m² where it is small.", "Where the asymmetry is near 1, Vzz's sign and axis say little."]}, "run_times": {"this_property": ["Our DFT code, r²SCAN single point with electric field gradients, 2 runs (6 atoms): 16 s (1,350 k-points) and 19 s (2,880 k-points) on 16 vCPUs."]}}